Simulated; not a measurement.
{"formula": "Hf6Ga2Al", "space_group": "P-62m", "property": "Bader charges", "method": {"name": "r²SCAN, with Bader's analysis of the density", "program": "our DFT code", "known_error": "In our tests on over 100 crystals, our DFT code's and VASP's mean charges of an element differed by 0.01 e in the median, and by about 0.3 e at most, in perchlorates, where our DFT code's match a calculation with all the electrons."}, "notes": ["Sites are numbered by element in the order of the structure's list, and are given only where an element's atoms differ by 0.05 e or more.", "A Bader charge is not an oxidation state: in a salt it's usually smaller, and in an alloy it also counts how the atoms share the space.", "Our own script averages the atoms' charges, and gives any maximum of the density on a bond between two like atoms of a non-metal or metalloid to those atoms.", "Electrons between the atoms, as in an electride, count as an atom's unless the density has a maximum there.", "The values leave out spin–orbit coupling."], "structure": {"cell": {"a": 7.503, "c": 3.691}, "sites": [["Hf", "3f", 0.2692, 0, 0], ["Hf", "3g", 0.6032, 0, 0.5], ["Ga", "2c", "1/3", "2/3", 0], ["Al", "1b", 0, 0, 0.5]], "relaxed_in": "r²SCAN", "starting_structure": "a calculated one from the Alexandria database"}, "values": {"mean_charges_e": {"Hf": 0.84, "Ga": -1.71, "Al": -1.62}, "charges_of_unlike_sites_e": {"Hf1": 0.71, "Hf2": 0.97}, "mean_basin_volumes_Å3": {"Hf": 18.4, "Ga": 23.8, "Al": 21.9}}, "ground_state": {"method": "r²SCAN", "program": "our DFT code", "energy_above_hull_meV_per_atom": 67, "magnetic_order": "none"}, "run_times": {"this_property": ["Our DFT code, r²SCAN single point with Bader charges (9 atoms, 686 k-points): 44 s on 4 vCPUs (AMD EPYC)."]}}